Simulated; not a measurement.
{"formula": "AgMn3I8", "space_group": "C2/m", "property": "plasma frequency and Fermi velocity", "method": {"name": "r²SCAN+U+rVV10 (U = 1.7 eV on Mn)", "program": "The DFT code and BoltzTraP2 26.3.1", "known_error": "In our tests on 28 metals, its plasma frequencies missed the measured ones by 13% in the median and were mostly too high, most of all in the magnets Fe and FeSn, at 1.7 and 2.6 times the measured."}, "notes": ["BoltzTraP2 interpolated the bands from 1098 irreducible k-points. The sums over the Fermi surface are at 300 K, without spin–orbit coupling. The plasma frequency is Drude's, unscreened. All electrons are taken to have one mean free path λ, which isn't calculated. Correlations that make electrons heavier are left out.", "These figures depend on the U, and this method can leave a real Mott insulator metallic.", "These are the figures of the magnetic order that is given, and can change much with that order.", "The remaining notes are on the crystal's structure and ground state.", "r²SCAN+U+rVV10 can choose the wrong magnetic order, or give one to a crystal that really has none."], "caution": "The crystal's structure or ground state is in some doubt; see the notes after the results.", "values": {"plasma_frequency_eV": 0.97, "rms_fermi_velocity_1e5_m_per_s": 1.93, "resistivity_times_mean_free_path_1e-16_ohm_m2": 114, "lowest_plasma_frequency_eV": 0.71, "highest_plasma_frequency_eV": 1.1, "resistivity_times_mean_free_path_along_best_axis_1e-16_ohm_m2": 90.3, "resistivity_times_mean_free_path_along_worst_axis_1e-16_ohm_m2": 187, "spin_polarisation_of_current_percent": 95}, "structure": {"cell": {"a": 14.311, "b": 8.279, "c": 8.319, "beta": 125.17}, "sites": [["Ag", "2a", 0, 0, 0], ["Mn", "2b", 0, 0.5, 0], ["Mn", "4e", 0.25, 0.25, 0], ["I", "4i", 0.2508, 0, 0.2456], ["I", "4i", 0.2504, 0, 0.7526], ["I", "8j", 0.0025, 0.2549, 0.7534]], "relaxed_in": "r²SCAN+U+rVV10 (U = 1.7 eV on Mn)", "starting_structure": "a calculated one from the Alexandria database"}, "ground_state": {"method": "r²SCAN+U+rVV10", "program": "dft", "energy_above_hull_meV_per_atom": 19, "magnetic_order": "ferromagnetic", "kind_of_order_is_decided_in_this_method": false}, "notes_on_the_results": {"notes": ["The plasma frequency is 1.10 eV along b, 1.04 along a and 0.71 normal to the ab plane, with a root mean square of 0.97.", "The resistivity times λ is 90.3 × 10⁻¹⁶ Ω m² along b, 102 along a and 187 normal to the ab plane, with a harmonic mean of 114.", "The mean plasma frequency is 0.95 eV for the majority spin and 0.15 eV for the minority spin, which add in squares. In these sums the two spins have 0.30 and 0.02 states per eV and atom, with root-mean-square velocities of 1.98 and 1.13 × 10⁵ m/s. With one relaxation time, the current's spin polarisation is 95%, in favour of the majority spin.", "The remaining notes are on the crystal's structure and ground state.", "The crystal's structure is within 0.1 Å of space group R-3m.", "The magnetic order is undecided, since the lowest states are too close to rank with confidence.", "The ground state's Fermi level lies about 0.3 eV below a gap of about 2.5 eV, with 1 hole between them for every 12 atoms.", "The crystal comes out as a metal with its U, which suits insulators: a U favours moments, and an order of charges or orbitals that would open a gap can be missed.", "Spin–orbit coupling takes the ground state's density of states at the Fermi level from 0.36 to 0.53 per eV per atom. So large a change may come from a sharp peak, and is then unreliable."]}, "run_times": {"this_property": ["r²SCAN+U+rVV10 single point with band energies, 9 runs (12 atoms, 6×6×6 k-mesh, spin-polarised): from 70 s (bands at 57 k-points) to 2.1 min (bands at 366 k-points) on 16 vCPUs (Intel Xeon), summing to 16 min.", "BoltzTraP2, band interpolation and Boltzmann transport, 4 runs (12 atoms, 10 bands): from 2 s (57 irreducible k-points) to 6 s (1,098 irreducible k-points) on 4 vCPUs (Intel Xeon), summing to 13 s.", "Together these used 4.3 vCPU-hours."]}}